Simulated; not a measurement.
{"material": "amorphous SiO₂/largely crystalline HfO₂ with an oxide layer of Pb", "family": "dipole layers between amorphous silica and largely crystalline hafnia", "design": {"dopant": "Pb", "codopant": null, "share": 50}, "added_cations_1e14_per_cm2": {"Pb": 7.26}, "method": "Learned potentials made this structure. NEP89 quenched the two films, and PET-MAD relaxed them, and then, with every mass set to 25 u, melted the middle of the stack at 5000 K, held it at 3200 K for 4.5 ps, cooled it to 1400 K in 9 ps and then to 100 K, and relaxed it. r²SCAN at 500 eV (PAW, Γ point, dipole correction) then relaxed it for up to 12 steps, towards 0.12 eV/Å. Atoms tagged 0 stayed where the potentials put them, and those tagged 2 moved as one body. The undoped stacks' and crystalline oxides' values were calculated beforehand in the DFT code, with the same PAW files. A threshold shift is the vacuum step of a blank, which is the same stack with a layer of HfO₂, less this stack's.", "check_against_measurements": "This method missed its check: for six elements, differences between mean shifts were 0.32 V off, where 0.25 was allowed and predicting no change gives 0.44. That supports a large change's direction, and not its size. The other quantities are unchecked. No measured shift was compared for Pb.", "limits": "There is no silicon channel, gate metal or fixed charge, and the layer was put at the interface by hand. The potentials have no explicit long-range electrostatics. PET-MAD's energies favour large dipoles more than r²SCAN's do, so it probably exaggerates differences between layers. The slab's free faces can set its gap. The melt's height is fixed by an assumed volume for each oxide, which the added thickness mostly repeats.", "note": "This is one small glass. Its step scatters from glass to glass by 0.6 to 1.2 V, depending on the layer, so only the mean of many is a prediction. A state's shares are as the DFT code divides it among the atoms, and another division would give other shares.", "zero_of_the_shifts": "The blank only adds HfO₂ to HfO₂, which should shift nothing, yet its vacuum step lies 0.26 ± 0.05 V from that of the stack with no layer, for an unknown cause. So the zero of these shifts is unsure by about that much, and those from the blank were mostly more negative than the measured ones.", "threshold_shift_of_all_cells_V": {"mean": -0.876, "standard_error": 0.071, "cells": 128, "mean_from_the_stack_with_no_layer": -0.611}, "r2SCAN": {"vacuum_step_hafnia_less_silica_eV": -1.551, "slab_gap_eV": 2.959, "highest_filled_state_shares": {"Si": 0.02, "O": 0.83, "Hf": 0.03, "Pb": 0.12}, "lowest_empty_state_shares": {"Si": 0.0, "O": 0.39, "Hf": 0.37, "Pb": 0.24}, "threshold_shift_V": 0.59, "largest_force_left_eV_per_angstrom": 0.106, "dopants": {"Pb": {"effective_coordination_number": 3.15, "oxygen_bond_angstrom": 2.324, "share_of_its_oxygens_on_Si": 0.52, "share_of_its_oxygens_on_Hf": 0.61}}, "Si_O_Si_bridges": 41, "oxygens_on_one_Si": 14, "O_O_bonds": 0}, "structure_from_the_learned_potentials": {"cell_angstrom": [10.5, 10.5, 30.0], "elements": "Si O Si O O Si Si O Si O O O O Si O Si O O O O Si O Si O O Si Si Si O O O O Si O O Si O O O Si O O O Si O Si O O O O O O O Si Si O O O O O O O Si Si Si O Si O O Si O O Hf Hf Hf Hf Hf O O O Hf Hf O Hf Hf O O O O O O Hf O O O O O O Hf Hf O Hf O O O O O O Hf O O O Hf O Hf O Hf Hf O O O O O Hf O Hf O O O O O Hf Hf O Hf Hf O O O O O O O O Pb O Pb O O O Pb Pb Pb O Pb Pb O O Pb O", "tags": "1111001010010000000001011110000101010010101000101011001100011111111100112221222221112211211212121111121211121212221211212212121212211221211121221111111111111111", "positions_angstrom": [[7.303, 4.838, 9.242], [5.34, 2.467, 12.295], [2.682, 1.914, 10.616], [9.749, 1.293, 12.317], [0.617, 8.298, 5.894], [5.634, 7.336, 8.575], [6.42, 3.624, 11.926], [6.863, 6.361, 9.024], [9.118, 0.003, 11.536], [8.092, 10.269, 7.97], [0.619, 5.64, 6.03], [5.05, 8.008, 9.906], [3.835, 1.949, 5.404], [0.667, 4.243, 6.86], [4.625, 6.351, 7.749], [8.202, 0.136, 6.376], [4.425, 3.103, 7.645], [7.179, 9.641, 5.564], [0.771, 4.534, 8.458], [8.822, 2.155, 8.605], [4.677, 1.736, 8.484], [6.36, 4.034, 10.328], [8.435, 2.931, 7.238], [1.905, 8.761, 10.044], [6.098, 4.907, 12.862], [1.373, 6.291, 16.66], [4.161, 1.673, 13.142], [1.352, 7.004, 6.49], [7.817, 1.752, 6.253], [5.42, 7.312, 5.402], [9.778, 3.491, 6.538], [10.115, 9.99, 10.38], [3.579, 0.453, 6.047], [7.911, 3.104, 12.239], [2.006, 3.444, 6.427], [1.388, 7.26, 9.7], [9.753, 10.49, 5.896], [1.272, 7.04, 8.124], [2.304, 7.626, 16.392], [5.799, 8.831, 5.969], [4.528, 0.106, 13.275], [2.869, 7.014, 5.942], [2.791, 1.774, 12.19], [7.788, 0.97, 9.019], [6.238, 1.427, 8.808], [0.658, 9.84, 6.392], [8.758, 4.987, 9.876], [2.009, 0.063, 5.837], [10.411, 7.036, 10.329], [0.725, 9.852, 8.001], [7.841, 0.532, 10.575], [8.661, 9.325, 12.466], [3.978, 0.544, 7.625], [3.627, 3.347, 6.25], [9.706, 5.708, 10.963], [1.636, 0.949, 9.9], [5.976, 8.555, 7.562], [4.214, 4.76, 5.651], [7.401, 4.099, 7.761], [10.338, 6.482, 16.057], [8.978, 6.074, 12.334], [4.125, 1.511, 9.982], [6.307, 5.257, 14.468], [1.494, 4.606, 9.916], [9.049, 2.467, 13.216], [1.309, 6.076, 18.305], [0.979, 10.027, 9.576], [7.712, 6.105, 14.622], [4.566, 9.791, 5.486], [4.319, 6.324, 6.146], [2.524, 3.414, 10.104], [2.317, 6.004, 10.15], [6.864, 4.374, 23.066], [9.452, 2.621, 24.164], [4.201, 9.623, 24.157], [0.378, 2.817, 20.399], [9.454, 9.62, 24.162], [8.305, 0.874, 24.59], [5.455, 6.122, 22.581], [2.734, 6.123, 22.777], [1.618, 4.374, 23.068], [7.878, 7.927, 19.284], [1.006, 9.787, 18.686], [7.964, 4.208, 19.178], [9.451, 6.12, 24.164], [5.496, 4.377, 24.541], [6.363, 9.786, 18.793], [1.614, 4.39, 20.95], [0.245, 7.876, 24.53], [7.181, 6.062, 19.003], [6.599, 0.925, 20.937], [1.618, 7.874, 23.06], [5.877, 1.209, 16.234], [8.304, 4.374, 24.592], [9.704, 7.493, 19.895], [0.244, 4.369, 24.538], [4.995, 6.158, 14.822], [1.181, 0.824, 20.872], [7.505, 2.422, 16.13], [6.56, 9.813, 16.559], [8.025, 8.418, 17.395], [6.867, 7.869, 23.062], [9.747, 4.653, 19.99], [2.731, 2.626, 22.78], [0.985, 6.278, 13.571], [9.019, 2.273, 19.861], [6.546, 8.02, 20.889], [0.206, 2.616, 22.582], [2.324, 0.732, 18.835], [7.986, 6.12, 22.77], [6.344, 3.89, 15.337], [5.452, 2.632, 22.581], [6.868, 0.874, 23.062], [2.731, 9.624, 22.769], [7.87, 0.845, 19.136], [5.494, 0.875, 24.529], [9.806, 5.597, 14.148], [5.179, 9.62, 20.437], [8.305, 7.867, 24.59], [6.568, 4.136, 20.876], [7.98, 2.625, 22.776], [3.054, 7.877, 24.587], [7.608, 9.219, 15.002], [4.202, 2.625, 24.167], [1.473, 7.841, 20.97], [1.615, 0.873, 23.063], [6.492, 2.529, 18.827], [3.054, 0.872, 24.588], [4.872, 8.869, 16.184], [0.203, 9.625, 22.577], [5.495, 7.874, 24.533], [0.692, 6.095, 20.161], [5.441, 2.457, 20.501], [3.054, 4.377, 24.598], [4.203, 6.124, 24.166], [0.232, 9.367, 20.427], [5.454, 9.619, 22.574], [3.068, 0.714, 17.031], [3.682, 2.443, 14.463], [3.991, 8.305, 19.84], [0.21, 6.119, 22.583], [2.218, 5.061, 15.99], [0.245, 0.869, 24.536], [7.977, 9.621, 22.78], [4.914, 6.254, 20.314], [0.386, 4.563, 11.09], [2.797, 5.062, 13.786], [8.379, 1.795, 14.515], [8.215, 0.708, 17.213], [1.456, 2.463, 18.794], [4.366, 6.802, 16.873], [3.016, 9.734, 15.256], [7.07, 8.038, 13.233], [9.985, 3.658, 13.8], [5.354, 9.909, 10.991], [9.665, 8.872, 15.978], [8.815, 9.825, 19.988], [4.063, 0.953, 20.024], [4.083, 2.732, 16.55], [8.396, 3.728, 17.342]]}, "structure_after_r2SCAN": {"cell_angstrom": [10.5, 10.5, 30.0], "elements": "Si O Si O O Si Si O Si O O O O Si O Si O O O O Si O Si O O Si Si Si O O O O Si O O Si O O O Si O O O Si O Si O O O O O O O Si Si O O O O O O O Si Si Si O Si O O Si O O Hf Hf Hf Hf Hf O O O Hf Hf O Hf Hf O O O O O O Hf O O O O O O Hf Hf O Hf O O O O O O Hf O O O Hf O Hf O Hf Hf O O O O O Hf O Hf O O O O O Hf Hf O Hf Hf O O O O O O O O Pb O Pb O O O Pb Pb Pb O Pb Pb O O Pb O", "tags": "1111001010010000000001011110000101010010101000101011001100011111111100112221222221112211211212121111121211121212221211212212121212211221211121221111111111111111", "positions_angstrom": [[7.277, 4.824, 9.25], [5.31, 2.323, 12.264], [2.652, 1.882, 10.607], [9.744, 1.185, 12.287], [0.617, 8.298, 5.894], [5.634, 7.336, 8.575], [6.383, 3.497, 11.91], [6.863, 6.361, 9.024], [9.073, -0.08, 11.499], [8.092, 10.269, 7.97], [0.619, 5.64, 6.03], [5.027, 7.986, 9.904], [3.835, 1.949, 5.404], [0.667, 4.243, 6.86], [4.625, 6.351, 7.749], [8.202, 0.136, 6.376], [4.425, 3.103, 7.645], [7.179, 9.641, 5.564], [0.771, 4.534, 8.458], [8.822, 2.155, 8.605], [4.677, 1.736, 8.484], [6.35, 3.975, 10.328], [8.435, 2.931, 7.238], [1.886, 8.749, 10.058], [6.029, 4.754, 12.867], [1.297, 5.99, 16.67], [4.126, 1.532, 13.119], [1.352, 7.004, 6.49], [7.817, 1.752, 6.253], [5.42, 7.312, 5.402], [9.778, 3.491, 6.538], [10.078, 9.914, 10.35], [3.579, 0.453, 6.047], [7.869, 2.978, 12.262], [2.006, 3.444, 6.427], [1.37, 7.25, 9.701], [9.753, 10.49, 5.896], [1.272, 7.04, 8.124], [2.242, 7.315, 16.396], [5.799, 8.831, 5.969], [4.482, -0.037, 13.239], [2.869, 7.014, 5.942], [2.762, 1.666, 12.174], [7.788, 0.97, 9.019], [6.238, 1.427, 8.808], [0.658, 9.84, 6.392], [8.72, 4.971, 9.915], [2.009, 0.063, 5.837], [10.39, 7.016, 10.335], [0.725, 9.852, 8.001], [7.826, 0.522, 10.563], [8.535, 9.254, 12.396], [3.978, 0.544, 7.625], [3.627, 3.347, 6.25], [9.679, 5.7, 10.981], [1.579, 0.947, 9.892], [5.976, 8.555, 7.562], [4.214, 4.76, 5.651], [7.401, 4.099, 7.761], [10.264, 6.217, 16.083], [8.949, 6.056, 12.368], [4.091, 1.503, 9.963], [6.248, 5.002, 14.49], [1.468, 4.594, 9.93], [9.029, 2.328, 13.203], [1.224, 5.763, 18.31], [0.957, 10.007, 9.575], [7.647, 5.841, 14.647], [4.566, 9.791, 5.486], [4.319, 6.324, 6.146], [2.488, 3.401, 10.16], [2.288, 5.992, 10.164], [6.739, 3.995, 23.061], [9.326, 2.242, 24.16], [4.076, 9.244, 24.152], [0.274, 2.451, 20.394], [9.328, 9.241, 24.157], [8.18, 0.495, 24.585], [5.33, 5.743, 22.577], [2.608, 5.744, 22.772], [1.492, 3.995, 23.064], [7.796, 7.576, 19.27], [0.921, 9.412, 18.679], [7.864, 3.852, 19.199], [9.326, 5.74, 24.159], [5.37, 3.997, 24.536], [6.276, 9.427, 18.768], [1.506, 4.02, 20.949], [0.12, 7.497, 24.526], [7.064, 5.709, 19.002], [6.492, 0.552, 20.933], [1.493, 7.495, 23.056], [5.831, 0.884, 16.186], [8.178, 3.995, 24.588], [9.605, 7.128, 19.898], [0.119, 3.99, 24.534], [4.914, 5.84, 14.896], [1.08, 0.448, 20.87], [7.455, 2.12, 16.103], [6.513, 9.486, 16.532], [7.978, 8.099, 17.397], [6.742, 7.49, 23.058], [9.648, 4.29, 19.994], [2.605, 2.247, 22.776], [0.924, 6.122, 13.615], [8.912, 1.916, 19.867], [6.446, 7.653, 20.878], [0.081, 2.237, 22.578], [2.227, 0.368, 18.82], [7.86, 5.741, 22.766], [6.327, 3.593, 15.294], [5.327, 2.253, 22.576], [6.743, 0.495, 23.058], [2.605, 9.245, 22.764], [7.77, 0.493, 19.132], [5.369, 0.496, 24.525], [9.746, 5.427, 14.172], [5.094, 9.254, 20.42], [8.179, 7.487, 24.585], [6.461, 3.757, 20.879], [7.855, 2.246, 22.771], [2.929, 7.498, 24.583], [7.587, 8.911, 14.987], [4.076, 2.246, 24.162], [1.369, 7.47, 20.971], [1.49, 0.494, 23.058], [6.39, 2.156, 18.833], [2.929, 0.493, 24.584], [4.811, 8.563, 16.177], [0.078, 9.246, 22.572], [5.37, 7.495, 24.529], [0.594, 5.731, 20.157], [5.33, 2.081, 20.493], [2.929, 3.998, 24.593], [4.078, 5.745, 24.162], [0.132, 8.998, 20.419], [5.328, 9.24, 22.569], [2.961, 0.378, 17.003], [3.658, 2.278, 14.458], [3.903, 7.95, 19.812], [0.085, 5.74, 22.579], [2.11, 4.751, 15.989], [0.119, 0.49, 24.532], [7.852, 9.242, 22.776], [4.827, 5.884, 20.279], [0.352, 4.552, 11.1], [2.716, 4.85, 13.797], [8.417, 1.605, 14.507], [8.154, 0.384, 17.208], [1.352, 2.092, 18.796], [4.283, 6.513, 16.92], [2.976, 9.418, 15.218], [7.088, 7.778, 13.138], [9.979, 3.516, 13.764], [5.377, 9.861, 11.009], [9.633, 8.657, 16.037], [8.723, 9.472, 19.979], [3.96, 0.571, 20.009], [4.034, 2.388, 16.558], [8.298, 3.388, 17.369]]}, "run_times": ["melt and quench of 2 cells with the learned potential PET-MAD, 64 runs (160 atoms): 1,930 to 5,071 s each on 4 vCPUs (AMD EPYC, Intel Xeon).", "r²SCAN relaxation, 128 runs (160 atoms): 90 to 915 s each on 16 vCPUs (AMD EPYC, Intel Xeon).", "HSE06 single point, 4 runs (160 atoms): 415 to 471 s each on 16 vCPUs (AMD EPYC)."]}